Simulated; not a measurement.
{"formula": "La3BiMn8O20", "space_group": "Pm", "property": "refractive index and optical absorption", "method": {"name": "r²SCAN+U by independent particles, moved to HSE06's gap, without excitons, local fields, phonons or spin–orbit coupling", "program": "dft", "known_error": "We have no test on magnets, and in our tests on 54 other crystals with direct gaps over 1.2 eV, it missed the refractive index measured below the gap by 3% on average."}, "notes": ["In a magnet one shift for all transitions is crude, and those within an ion's own shell, which colour many such crystals, are missing. If p, d or f levels of Bi form a band edge, spin–orbit coupling mixes them, which can brighten a weak or forbidden transition, though not one that parity forbids, and can shrink the spread between polarisations. r²SCAN+U misplaces the f levels of La, so the transitions from or to them are unreliable.", "The onsets share the error of HSE06's gap. In our tests on 44 magnetic insulators of 3d metals, HSE06 missed the measured gap, mostly an edge of absorption, by 0.7 eV on average, and was usually too wide.", "The remaining notes are on the crystal's structure and ground state.", "In our tests on oxides, the gap in r²SCAN with a U missed measured ones by 0.5 eV on average, and was about as often too wide as too narrow.", "r²SCAN+U can choose the wrong magnetic order, or give one to a crystal that really has none."], "values": {"refractive_index_at_long_wavelengths": 2.33, "electronic_permittivity": 5.41, "refractive_index_at_589_nm": 2.45, "refractive_index_at_589_nm_by_polarisation": {"nearly perpendicular to the bc plane": 2.33, "at 4° from c": 2.5, "along b": 2.51}, "birefringence_at_long_wavelengths": 0.157, "birefringence_at_589_nm": 0.178, "abbe_number": 13, "onset_of_direct_absorption_at_1_per_μm_eV": 2.97, "onset_above_band_gap_eV": 0.13, "onset_of_direct_absorption_at_10_per_μm_eV": 3.5, "direct_absorption_at_589_nm_per_μm": 0, "efficiency_of_an_ideal_solar_cell_0.5_μm_thick_by_direct_absorption_percent": 4.7}, "structure": {"cell": {"a": 7.649, "b": 5.751, "c": 8.681, "beta": 90.16}, "sites": [["La", "1a", 0, 0, 0], ["La", "1a", 0.2107, 0, 0.4955], ["La", "1a", 0.5034, 0, 0.841], ["Bi", "1a", 0.7033, 0, 0.3417], ["Mn", "1b", 0.2688, 0.5, 0.8174], ["Mn", "1b", 0.452, 0.5, 0.5209], ["Mn", "1b", 0.7678, 0.5, 0.0206], ["Mn", "1b", 0.943, 0.5, 0.3202], ["Mn", "2c", 0.3607, 0.2591, 0.1686], ["Mn", "2c", 0.8583, 0.2593, 0.6686], ["O", "1a", 0.0103, 0, 0.7206], ["O", "1a", 0.2086, 0, 0.2198], ["O", "1a", 0.5153, 0, 0.1195], ["O", "1a", 0.7051, 0, 0.6151], ["O", "1b", 0.0077, 0.5, 0.7325], ["O", "1b", 0.2111, 0.5, 0.234], ["O", "1b", 0.5101, 0.5, 0.1055], ["O", "1b", 0.7088, 0.5, 0.6073], ["O", "2c", 0.263, 0.2524, 0.9643], ["O", "2c", 0.3581, 0.2821, 0.6676], ["O", "2c", 0.4632, 0.2506, 0.3734], ["O", "2c", 0.7618, 0.2518, 0.8741], ["O", "2c", 0.8554, 0.282, 0.1708], ["O", "2c", 0.955, 0.2537, 0.4657]], "relaxed_in": "r²SCAN+U (U = 1.7 eV on Mn)", "starting_structure": "a calculated one from the Materials Project"}, "ground_state": {"method": "r²SCAN+U", "program": "dft", "energy_above_hull_meV_per_atom": 0, "magnetic_order": "antiferromagnetic"}, "notes_on_the_results": {"notes": ["Every transition is moved up by 1.12 eV, which makes the least direct gap 2.87 eV, as in HSE06. The band gap in HSE06 is 2.85 eV, and without phonons nothing is absorbed between the two.", "The transition across r²SCAN+U's least direct gap is forbidden or nearly so: its Kane energy 2|p|²/m is under 0.01 eV. The first transition at that point whose mean Kane energy is 1 eV or more lies 1.52 eV higher.", "Some polarisation reaches 1 per μm at 2.95 eV, and at 3.12 eV all of them do, a spread of 0.17 eV. The first polarisation lies nearly perpendicular to the bc plane and the last at 30° from c, 69° apart.", "Up to 10 eV, the mean ε₂, smoothed by 0.1 eV, has a peak of 6.4 at 5.8 eV.", "Sunlight (AM1.5G) offers 2.8 mA/cm² above the band gap of 2.85 eV, of which a film 500 nm thick on a mirror, with no reflection at its front, absorbs 2.0. With only the radiative loss of a perfect absorber with that gap, a film's efficiency would be 4.7%."]}, "run_times": {"this_property": ["HSE06 single point with band energies (64 atoms, 8 k-points, bands at 6 k-points, spin-polarised): 3.5 min on 32 vCPUs (AMD EPYC).", "r²SCAN+U single point with independent-particle optics (64 atoms, 60 k-points, 30-point k-mesh for the optics, 612 bands, k·p interpolation between the k-points, spin-polarised): 9.6 min on 16 vCPUs (AMD EPYC).", "r²SCAN+U single point with independent-particle optics (64 atoms, 60 k-points, 1 k-point for the optics, 239 empty bands, spin-polarised): 14 min on 16 vCPUs (AMD EPYC).", "Together these used 8.1 vCPU-hours."]}}